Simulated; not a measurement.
{"material": "amorphous SiO₂/largely crystalline HfO₂ with an oxide layer of 75% Rb and 25% Ti", "family": "dipole layers between amorphous silica and largely crystalline hafnia", "design": {"dopant": "Ti", "codopant": "Rb", "share": 75}, "added_cations_1e14_per_cm2": {"Rb": 5.44, "Ti": 1.81}, "method": "Learned potentials made this structure. NEP89 quenched the two films, and PET-MAD relaxed them, and then, with every mass set to 25 u, melted the middle of the stack at 5000 K, held it at 3200 K for 4.5 ps, cooled it to 1400 K in 9 ps and then to 100 K, and relaxed it. r²SCAN at 500 eV (PAW, Γ point, dipole correction) then relaxed it for up to 12 steps, towards 0.12 eV/Å. Atoms tagged 0 stayed where the potentials put them, and those tagged 2 moved as one body. The undoped stacks' and crystalline oxides' values were calculated beforehand in the DFT code, with the same PAW files. A threshold shift is the vacuum step of a blank, which is the same stack with a layer of HfO₂, less this stack's.", "check_against_measurements": "This method missed its check: for six elements, differences between mean shifts were 0.32 V off, where 0.25 was allowed and predicting no change gives 0.44. That supports a large change's direction, and not its size. The other quantities are unchecked. No measured shift was compared for Rb. Measured with Ti alone, in other stacks: about +0.25 V for 1 nm of its oxide (Maeng et al., Applied Physics Letters 96, 082905, 2010).", "limits": "There is no silicon channel, gate metal or fixed charge, and the layer was put at the interface by hand. The potentials have no explicit long-range electrostatics. PET-MAD's energies favour large dipoles more than r²SCAN's do, so it probably exaggerates differences between layers. The slab's free faces can set its gap. The melt's height is fixed by an assumed volume for each oxide, which the added thickness mostly repeats.", "note": "This is one small glass. Its step scatters from glass to glass by 0.6 to 1.2 V, depending on the layer, so only the mean of many is a prediction. A state's shares are as the DFT code divides it among the atoms, and another division would give other shares.", "zero_of_the_shifts": "The blank only adds HfO₂ to HfO₂, which should shift nothing, yet its vacuum step lies 0.26 ± 0.05 V from that of the stack with no layer, for an unknown cause. So the zero of these shifts is unsure by about that much, and those from the blank were mostly more negative than the measured ones.", "threshold_shift_of_all_cells_V": {"mean": -1.564, "standard_error": 0.106, "cells": 126, "mean_from_the_stack_with_no_layer": -1.302}, "r2SCAN": {"vacuum_step_hafnia_less_silica_eV": -0.14, "slab_gap_eV": 2.769, "highest_filled_state_shares": {"O": 0.91, "Si": 0.0, "Hf": 0.05, "Rb": 0.05, "Ti": 0.0}, "lowest_empty_state_shares": {"O": 0.25, "Si": 0.02, "Hf": 0.0, "Rb": 0.01, "Ti": 0.72}, "threshold_shift_V": -1.505, "largest_force_left_eV_per_angstrom": 0.066, "dopants": {"Rb": {"effective_coordination_number": 4.29, "oxygen_bond_angstrom": 2.77, "share_of_its_oxygens_on_Si": 0.26, "share_of_its_oxygens_on_Hf": 0.63}, "Ti": {"effective_coordination_number": 3.8, "oxygen_bond_angstrom": 1.835, "share_of_its_oxygens_on_Si": 0.38, "share_of_its_oxygens_on_Hf": 0.38}}, "Si_O_Si_bridges": 47, "oxygens_on_one_Si": 3, "O_O_bonds": 0}, "structure_from_the_learned_potentials": {"cell_angstrom": [10.5, 10.5, 29.0], "elements": "O O O O O O Si Si Si O O O Si O Si Si Si Si O O O O O Si O O O Si O O Si O O O Si O O O Si O O Si O O O O O Si Si O Si O O O O O Si O O Si O Si O Si Si Si O O Si O O O O Hf Hf O Hf Hf O O Hf O O O Hf O O O O O O O Hf O Hf O O O O O Hf Hf O O O Hf Hf Hf O Hf O Hf O O O Hf O Hf O O O O O Hf O O O O O Hf O O Hf O Hf O O O Hf O O Hf Hf O Rb Rb Ti O O O Ti O O Rb Rb O Rb O Rb", "tags": "110011000000110100011000011101011011011011000001000010111000010101010111122221121222212121222121212221222112111121121212212111122212111111112212111111111111111", "positions_angstrom": [[0.541, 5.129, 12.078], [2.774, 5.452, 10.499], [2.245, 6.961, 5.865], [9.739, 0.756, 5.078], [0.66, 1.081, 11.024], [7.354, 9.872, 9.957], [4.377, 3.445, 6.646], [8.325, 4.834, 6.427], [2.793, 5.748, 6.794], [3.972, 4.904, 6.014], [1.731, 2.239, 8.717], [9.006, 8.667, 5.406], [5.914, 1.35, 11.826], [4.335, 8.402, 12.835], [6.05, 4.673, 8.655], [7.794, 9.631, 11.543], [5.438, 9.182, 6.483], [8.047, 7.608, 6.203], [8.058, 1.578, 6.849], [2.601, 2.69, 11.048], [3.544, 7.846, 10.435], [2.16, 9.079, 7.616], [0.265, 2.458, 6.655], [9.608, 6.411, 8.438], [4.755, 3.789, 8.207], [7.094, 4.222, 9.795], [2.288, 6.896, 12.659], [0.466, 9.999, 11.196], [3.973, 8.956, 5.807], [8.492, 4.498, 11.842], [6.451, 1.424, 6.727], [6.931, 2.61, 11.899], [3.022, 4.325, 12.884], [10.213, 9.863, 7.286], [9.836, 4.721, 11.003], [0.03, 3.457, 10.255], [1.187, 9.284, 5.208], [5.359, 6.007, 9.417], [3.838, 3.238, 11.908], [9.506, 5.06, 7.54], [9.607, 5.98, 9.992], [2.142, 5.417, 12.007], [5.422, 9.258, 8.126], [1.712, 4.614, 7.265], [3.032, 2.526, 6.533], [6.487, 8.022, 6.076], [5.645, 2.652, 6.015], [3.799, 6.426, 9.628], [9.346, 2.083, 5.989], [3.34, 6.514, 8.106], [2.411, 8.58, 6.08], [6.914, 4.845, 7.274], [7.347, 8.181, 12.107], [8.411, 7.38, 7.812], [0.531, 9.36, 9.748], [9.441, 9.744, 11.771], [1.245, 2.378, 10.246], [0.404, 7.352, 8.209], [8.251, 6.157, 5.49], [1.647, 2.975, 7.287], [6.047, 0.08, 5.923], [2.993, 8.202, 11.938], [5.942, 1.275, 8.26], [6.774, 4.22, 11.433], [10.173, 9.781, 5.665], [5.975, 10.432, 9.198], [8.738, 3.546, 5.505], [5.226, 0.602, 10.519], [0.667, 8.96, 8.229], [5.033, 3.942, 11.147], [1.774, 9.341, 12.005], [4.561, 1.918, 12.648], [0.538, 6.518, 18.123], [2.054, 4.323, 22.389], [9.051, 4.317, 22.395], [0.302, 0.182, 22.098], [0.308, 6.907, 23.491], [7.265, 7.9, 19.758], [5.559, 9.317, 20.154], [7.305, 5.432, 22.11], [9.058, 0.119, 18.729], [7.305, 0.183, 22.104], [5.557, 5.763, 23.922], [0.287, 2.904, 21.906], [3.804, 1.654, 23.49], [6.66, 6.897, 17.765], [2.052, 0.514, 23.907], [5.781, 9.813, 16.477], [5.551, 2.951, 23.875], [0.535, 3.993, 18.276], [2.062, 8.207, 23.854], [3.821, 8.156, 21.902], [0.298, 1.655, 23.49], [2.044, 6.76, 20.169], [3.812, 6.909, 23.49], [9.026, 1.498, 20.174], [9.058, 8.204, 23.868], [6.221, 7.382, 14.714], [2.058, 5.767, 23.913], [2.046, 2.954, 23.856], [5.558, 9.569, 22.386], [0.291, 7.908, 19.744], [9.054, 0.509, 23.915], [3.807, 0.183, 22.096], [5.562, 8.205, 23.865], [7.322, 2.73, 19.752], [5.531, 0.062, 18.437], [5.557, 4.318, 22.398], [5.556, 6.753, 20.119], [3.852, 2.607, 19.726], [2.089, 4.035, 20.308], [5.494, 5.378, 18.671], [5.549, 0.508, 23.913], [9.039, 9.256, 20.294], [7.219, 4.229, 18.303], [7.301, 1.655, 23.497], [5.606, 1.551, 19.953], [9.053, 9.568, 22.388], [2.081, 1.557, 19.825], [9.06, 5.761, 23.919], [3.812, 2.904, 21.909], [1.931, 0.072, 16.368], [3.809, 5.431, 22.105], [2.055, 0.082, 18.276], [7.454, 9.27, 18.283], [5.554, 4.059, 20.267], [0.112, 1.327, 18.18], [9.045, 2.952, 23.873], [7.3, 2.902, 21.912], [2.056, 9.573, 22.382], [3.932, 1.3, 18.069], [0.304, 5.43, 22.104], [3.749, 7.983, 19.807], [2.032, 9.267, 20.215], [0.307, 2.626, 19.795], [9.116, 4.023, 20.113], [7.401, 1.325, 18.157], [8.938, 6.799, 19.527], [2.118, 5.336, 18.772], [3.831, 4.081, 18.283], [0.302, 8.154, 21.905], [7.31, 6.909, 23.497], [9.31, 5.172, 18.194], [7.311, 8.153, 21.907], [4.014, 0.546, 14.9], [3.706, 7.845, 15.874], [5.974, 7.311, 12.98], [9.166, 4.867, 16.327], [8.454, 8.646, 15.767], [6.325, 5.574, 12.428], [6.948, 8.37, 16.466], [6.893, 0.186, 12.449], [3.741, 6.553, 18.239], [0.467, 8.435, 15.761], [7.246, 2.982, 15.804], [0.229, 9.306, 18.32], [8.946, 6.271, 14.028], [3.754, 9.284, 18.285], [0.789, 2.7, 15.886]]}, "structure_after_r2SCAN": {"cell_angstrom": [10.5, 10.5, 29.0], "elements": "O O O O O O Si Si Si O O O Si O Si Si Si Si O O O O O Si O O O Si O O Si O O O Si O O O Si O O Si O O O O O Si Si O Si O O O O O Si O O Si O Si O Si Si Si O O Si O O O O Hf Hf O Hf Hf O O Hf O O O Hf O O O O O O O Hf O Hf O O O O O Hf Hf O O O Hf Hf Hf O Hf O Hf O O O Hf O Hf O O O O O Hf O O O O O Hf O O Hf O Hf O O O Hf O O Hf Hf O Rb Rb Ti O O O Ti O O Rb Rb O Rb O Rb", "tags": "110011000000110100011000011101011011011011000001000010111000010101010111122221121222212121222121212221222112111121121212212111122212111111112212111111111111111", "positions_angstrom": [[0.597, 5.099, 12.034], [2.821, 5.423, 10.474], [2.245, 6.961, 5.865], [9.739, 0.756, 5.078], [0.699, 1.07, 11.049], [7.403, 9.919, 9.908], [4.377, 3.445, 6.646], [8.325, 4.834, 6.427], [2.793, 5.748, 6.794], [3.972, 4.904, 6.014], [1.731, 2.239, 8.717], [9.006, 8.667, 5.406], [5.923, 1.277, 11.801], [4.434, 8.339, 12.749], [6.05, 4.673, 8.655], [7.84, 9.608, 11.485], [5.438, 9.182, 6.483], [8.047, 7.608, 6.203], [8.058, 1.578, 6.849], [2.621, 2.668, 11.048], [3.541, 7.84, 10.393], [2.16, 9.079, 7.616], [0.265, 2.458, 6.655], [9.608, 6.411, 8.438], [4.755, 3.789, 8.207], [7.123, 4.171, 9.734], [2.349, 6.866, 12.637], [0.504, 9.986, 11.198], [3.973, 8.956, 5.807], [8.547, 4.369, 11.775], [6.451, 1.424, 6.727], [6.97, 2.512, 11.828], [3.1, 4.307, 12.849], [10.213, 9.863, 7.286], [9.883, 4.69, 10.971], [0.069, 3.439, 10.211], [1.187, 9.284, 5.208], [5.38, 6.007, 9.409], [3.885, 3.187, 11.887], [9.506, 5.06, 7.54], [9.621, 5.965, 9.985], [2.198, 5.388, 11.984], [5.422, 9.258, 8.126], [1.712, 4.614, 7.265], [3.032, 2.526, 6.533], [6.487, 8.022, 6.076], [5.645, 2.652, 6.015], [3.816, 6.422, 9.617], [9.346, 2.083, 5.989], [3.34, 6.514, 8.106], [2.411, 8.58, 6.08], [6.914, 4.845, 7.274], [7.424, 8.117, 11.924], [8.411, 7.38, 7.812], [0.54, 9.382, 9.735], [9.472, 9.762, 11.758], [1.27, 2.356, 10.249], [0.404, 7.352, 8.209], [8.251, 6.157, 5.49], [1.647, 2.975, 7.287], [6.047, 0.08, 5.923], [3.047, 8.18, 11.92], [5.942, 1.275, 8.26], [6.826, 4.12, 11.364], [10.173, 9.781, 5.665], [5.991, 10.424, 9.185], [8.738, 3.546, 5.505], [5.214, 0.531, 10.507], [0.667, 8.96, 8.229], [5.074, 3.835, 11.075], [1.815, 9.306, 11.977], [4.593, 1.866, 12.635], [0.884, 5.964, 17.794], [2.416, 3.741, 22.072], [9.414, 3.734, 22.078], [0.665, -0.401, 21.78], [0.67, 6.324, 23.173], [7.616, 7.341, 19.46], [5.922, 8.743, 19.875], [7.668, 4.85, 21.793], [9.411, -0.425, 18.446], [7.668, -0.4, 21.787], [5.919, 5.18, 23.604], [0.649, 2.321, 21.589], [4.166, 1.071, 23.173], [6.978, 6.414, 17.409], [2.415, -0.069, 23.59], [6.113, 9.442, 16.219], [5.913, 2.369, 23.557], [0.91, 3.427, 17.95], [2.425, 7.624, 23.536], [4.184, 7.573, 21.584], [0.661, 1.072, 23.172], [2.395, 6.192, 19.847], [4.174, 6.326, 23.172], [9.394, 0.943, 19.879], [9.42, 7.621, 23.55], [6.41, 7.166, 14.492], [2.42, 5.184, 23.596], [2.408, 2.371, 23.539], [5.92, 8.986, 22.068], [0.636, 7.339, 19.427], [9.416, -0.074, 23.598], [4.169, -0.4, 21.778], [5.924, 7.622, 23.548], [7.678, 2.196, 19.446], [5.873, -0.456, 18.216], [5.919, 3.735, 22.08], [5.926, 6.183, 19.799], [4.201, 2.084, 19.418], [2.463, 3.473, 19.976], [5.854, 4.845, 18.331], [5.911, -0.074, 23.595], [9.397, 8.678, 19.976], [7.578, 3.705, 17.988], [7.664, 1.072, 23.18], [5.96, 1.009, 19.679], [9.415, 8.985, 22.07], [2.434, 0.997, 19.536], [9.423, 5.179, 23.602], [4.174, 2.322, 21.591], [2.309, -0.537, 16.102], [4.172, 4.848, 21.788], [2.386, -0.482, 18.024], [7.772, 8.763, 18.02], [5.905, 3.508, 19.93], [0.47, 0.768, 17.872], [9.407, 2.369, 23.555], [7.662, 2.319, 21.594], [2.418, 8.99, 22.064], [4.28, 0.781, 17.792], [0.666, 4.847, 21.787], [4.108, 7.411, 19.503], [2.372, 8.695, 19.884], [0.677, 2.068, 19.482], [9.481, 3.462, 19.777], [7.765, 0.805, 17.877], [9.275, 6.236, 19.189], [2.479, 4.79, 18.442], [4.197, 3.544, 17.944], [0.664, 7.572, 21.587], [7.672, 6.326, 23.179], [9.682, 4.598, 17.896], [7.674, 7.57, 21.589], [4.371, 0.49, 14.978], [3.946, 7.546, 15.649], [6.079, 7.216, 12.803], [9.517, 4.234, 16.033], [8.746, 8.304, 15.48], [6.388, 5.482, 12.276], [7.256, 8.0, 16.236], [6.906, 0.11, 12.423], [4.094, 6.025, 17.918], [0.759, 7.888, 15.439], [7.66, 2.285, 15.534], [0.57, 8.744, 18.012], [8.942, 5.863, 14.048], [4.131, 8.768, 18.036], [0.984, 2.104, 15.545]]}, "run_times": ["melt and quench of 2 cells with the learned potential PET-MAD, 64 runs (159 atoms): 2,963 to 5,869 s each on 4 vCPUs (AMD EPYC, Intel Xeon).", "r²SCAN relaxation, 126 runs (159 atoms): 98 to 1,283 s each on 16 vCPUs (AMD EPYC, Intel Xeon).", "HSE06 single point, 4 runs (159 atoms): 597 to 708 s each on 16 vCPUs (AMD EPYC)."]}